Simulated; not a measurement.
{"material": "P6₃/mmc BN(0001) on monolayer ZrS₂", "what": "A dielectric film's permittivity, and the inverse capacitance of its ideal interface, calculated in r²SCAN+rVV10", "check_against_measurements": "The interface capacitance from this method failed its check against measurements, so it is only an ideal, abrupt interface's and shouldn't be taken for a real device's. On six measured capacitors it did worse than guessing, being about 60 m²/F too low for two of amorphous Al₂O₃, for which sapphire stood in, and from 7 too low to 9 too high for the others. The permittivities were far better than guessing, but also missed the bars that were set beforehand: the static one through a few crystals with soft modes, and the electronic one narrowly.", "cell": {"method": "Both lattices are from r²SCAN+rVV10 in VASP, and the channel is strained to fit the film. This is the pair's smallest fit, whose faces needn't be those that would grow. The learned potential PET-MAD, with D3's dispersion, relaxed 32 placings and chose the endings and how the two lie, on a thicker channel that was then cut to one layer. r²SCAN+rVV10 in our DFT code then relaxed the stack to 0.01 eV/Å, within any symmetry that it nearly had, and with the channel's furthest plane of atoms held where that potential left it. The DFT runs have no spin. It wasn't searched for unstable modes, and nothing tests whether the two would react.", "film": {"bulk_lattice_lengths_A": [2.502, 2.502, 6.471], "atoms": 144, "thickness_between_outer_atoms_A": 23.0, "plane_at_the_interface_before_relaxing": "9 B and 9 N"}, "channel": {"bulk_lattice_lengths_A": [3.678, 3.678, 5.856], "atoms": 12, "thickness_between_outer_atoms_A": 2.8, "plane_at_the_interface_before_relaxing": "4 S", "strain_in_the_plane": "+2.1% and +2.1%"}, "shortest_distance_across": "3.38 Å, from the channel's S to the film's B"}, "definitions": "The permittivity is along the film's normal. For a film of thickness t, 1/C per area is t/(ε ε₀) plus this one interface's inverse capacitance, and a capacitor's other interface adds its own. t counts from where the film would begin if all its atoms had the density of its middle, and each Å by which that plane is moved into the film adds 11.29/ε m²/F. A negative value only means that the film acts thinner than t. The added oxide thickness is the same quantity in Å of SiO₂. The channel's quantum capacitance is left out, and is a further term in series, which can be far larger. Here t counts from 1.69 Å above the channel's highest atom. Our DFT code's own output counts t from the input's dielectric_boundary, midway between the two sides, so it prints another value.", "with_relaxed_ions": {"method": "r²SCAN+rVV10, on 4×4 k-points with 0.026 eV of Fermi–Dirac smearing. A charged sheet over the film draws in 3×10¹² electrons per cm², and the values come from a straight line through the potential's change in the film. The ions relax in its field, at 0 K, with the film free along its normal and in shear but clamped in its plane. Constant forces cancel those that the first relaxation left.", "program": "Our DFT code (PAW, 500 eV)", "known_error": "The permittivity was a median of 4% from measurements at room temperature, on 39 crystals, but four of the five measured above 30 came out 18 to 110% too high. The inverse capacitance failed its check, and in trials on about 40 stacks a thicker film, a tighter relaxation or an electrode's finer k-mesh moved it by up to 0.8 m²/F, but for one that then fell into another structure.", "errors_from_the_lines_bend_and_any_leak_alone": {"permittivity": 0.003, "inverse_capacitance_m2_per_F": 0.05}, "static_permittivity": 3.24, "inverse_interface_capacitance_m2_per_F": 7.0, "added_oxide_thickness_A": 2.4}, "with_frozen_ions": {"method": "r²SCAN+rVV10, on 4×4 k-points with 0.026 eV of Fermi–Dirac smearing. A charged sheet over the film draws in 3×10¹² electrons per cm², and the values come from a straight line through the potential's change in the film. The ions are frozen.", "program": "Our DFT code (PAW, 500 eV)", "known_error": "The permittivity was 5% too high on average, against 36 measured crystals. This inverse capacitance wasn't compared with measurements. A k-mesh twice as fine moved it by up to 0.3 m²/F on ten electrodes. VASP repeated it within 0.5 on five of the six stacks that had a value in both codes.", "errors_from_the_lines_bend_and_any_leak_alone": {"permittivity": 0.002, "inverse_capacitance_m2_per_F": 0.04}, "electronic_permittivity": 2.72, "inverse_interface_capacitance_m2_per_F": 7.6, "added_oxide_thickness_A": 2.6}, "bulk_crystal": {"method": "The dielectric response of the film's bulk crystal in r²SCAN+rVV10, along the film's normal, at 0 K and in a fixed cell", "program": "our DFT code", "known_error": "Against measurements, the electronic value was 5% too high on average (41 crystals). The static one was a median of 5% off (43), but up to 60% too high where a mode is soft, and over three times too high in rutile.", "pressure_at_this_lattice_GPa": -0.4, "static_permittivity": 3.34, "electronic_permittivity": 2.77}, "structure": {"about": "As relaxed above. The first 144 atoms are the film's.", "cell_in_the_plane_A": [[7.507, 0.0], [-3.753, 6.501]], "symbols": "B N B N B N B N B N B N B N B N B N B N B N B N B N B N B N B N B N B N B N B N B N B N B N B N B N B N B N B N B N B N B N B N B N B N B N B N B N B N B N B N B N B N B N B N B N B N B N B N B N B N B N B N B N B N B N B N B N B N B N B N B N B N B N B N B N B N B N B N B N B N B N B N S Zr S S Zr S S Zr S S Zr S", "positions_A": "0.00 1.45 35.07; 1.25 0.72 35.07; 1.25 0.72 31.78; 0.00 1.45 31.78; 0.00 1.45 28.50; 1.25 0.72 28.50; 1.25 0.72 25.23; 0.00 1.45 25.23; 0.00 1.45 21.95; 1.25 0.72 21.95; 1.25 0.72 18.68; 0.00 1.45 18.68; 0.00 1.45 15.41; 1.25 0.73 15.41; 1.25 0.73 12.13; 0.00 1.45 12.15; -1.25 3.61 35.07; 0.00 2.89 35.07; 0.00 2.89 31.78; -1.25 3.61 31.78; -1.25 3.61 28.50; 0.00 2.89 28.50; 0.00 2.89 25.23; -1.25 3.61 25.23; -1.25 3.61 21.95; 0.00 2.89 21.95; 0.00 2.89 18.68; -1.25 3.61 18.68; -1.25 3.61 15.41; 0.00 2.89 15.41; 0.00 2.89 12.15; -1.25 3.61 12.17; -2.50 5.78 35.07; -1.25 5.06 35.07; -1.25 5.06 31.78; -2.50 5.78 31.78; -2.50 5.78 28.50; -1.25 5.06 28.50; -1.25 5.06 25.23; -2.50 5.78 25.23; -2.50 5.78 21.95; -1.25 5.06 21.95; -1.25 5.06 18.68; -2.50 5.78 18.68; -2.50 5.78 15.41; -1.25 5.06 15.41; -1.25 5.06 12.14; -2.50 5.78 12.13; 2.50 1.45 35.07; 3.76 0.72 35.07; 3.76 0.72 31.78; 2.50 1.45 31.78; 2.50 1.45 28.50; 3.76 0.72 28.50; 3.76 0.72 25.23; 2.50 1.45 25.23; 2.50 1.45 21.95; 3.76 0.72 21.95; 3.76 0.72 18.68; 2.50 1.45 18.68; 2.50 1.45 15.41; 3.76 0.73 15.41; 3.76 0.73 12.13; 2.50 1.45 12.12; 1.25 3.61 35.07; 2.50 2.89 35.07; 2.50 2.89 31.78; 1.25 3.61 31.78; 1.25 3.61 28.50; 2.50 2.89 28.50; 2.50 2.89 25.23; 1.25 3.61 25.23; 1.25 3.61 21.95; 2.50 2.89 21.95; 2.50 2.89 18.68; 1.25 3.61 18.68; 1.25 3.61 15.41; 2.50 2.89 15.41; 2.50 2.89 12.13; 1.25 3.61 12.13; 0.00 5.78 35.07; 1.25 5.06 35.07; 1.25 5.06 31.78; 0.00 5.78 31.78; 0.00 5.78 28.50; 1.25 5.06 28.50; 1.25 5.06 25.23; 0.00 5.78 25.23; 0.00 5.78 21.95; 1.25 5.06 21.95; 1.25 5.06 18.68; 0.00 5.78 18.68; 0.00 5.78 15.41; 1.25 5.06 15.41; 1.25 5.06 12.12; 0.00 5.78 12.13; 5.01 1.45 35.07; 6.26 0.72 35.07; 6.26 0.72 31.78; 5.01 1.45 31.78; 5.01 1.45 28.50; 6.26 0.72 28.50; 6.26 0.72 25.23; 5.01 1.45 25.23; 5.01 1.45 21.95; 6.26 0.72 21.95; 6.26 0.72 18.68; 5.01 1.45 18.68; 5.01 1.45 15.41; 6.26 0.73 15.41; 6.26 0.73 12.14; 5.01 1.45 12.15; 3.76 3.61 35.07; 5.01 2.89 35.07; 5.01 2.89 31.78; 3.76 3.61 31.78; 3.76 3.61 28.50; 5.01 2.89 28.50; 5.01 2.89 25.23; 3.76 3.61 25.23; 3.76 3.61 21.95; 5.01 2.89 21.95; 5.01 2.89 18.68; 3.76 3.61 18.68; 3.76 3.61 15.41; 5.01 2.89 15.41; 5.01 2.89 12.15; 3.76 3.61 12.13; 2.50 5.78 35.07; 3.76 5.06 35.07; 3.76 5.06 31.78; 2.50 5.78 31.78; 2.50 5.78 28.50; 3.76 5.06 28.50; 3.76 5.06 25.23; 2.50 5.78 25.23; 2.50 5.78 21.95; 3.76 5.06 21.95; 3.76 5.06 18.68; 2.50 5.78 18.68; 2.50 5.78 15.41; 3.76 5.06 15.41; 3.76 5.06 12.12; 2.50 5.78 12.12; 6.26 1.82 6.00; 4.38 2.91 7.41; -1.25 3.99 8.81; 0.63 5.07 6.00; -1.25 6.16 7.40; 4.38 0.74 8.81; 2.50 1.83 6.00; 0.63 2.91 7.41; 2.50 3.99 8.81; 4.38 5.07 6.00; 2.50 6.16 7.41; 0.63 0.74 8.81"}, "run_times": ["structure search with the learned potential PET-MAD and D3 (168 atoms): 497 s on 16 vCPUs (Intel Xeon).", "r²SCAN+rVV10 relaxation of the stack in our DFT code (156 atoms): 131 s on 16 vCPUs (AMD EPYC).", "r²SCAN+rVV10 gating of the stack with frozen ions in our DFT code (156 atoms): 252 s on 16 vCPUs (AMD EPYC).", "r²SCAN+rVV10 gating of the stack with relaxed ions in our DFT code (156 atoms): 826 s on 16 vCPUs (AMD EPYC).", "r²SCAN+rVV10 dielectric response of the bulk crystal in our DFT code (4 atoms): 15 s on 16 vCPUs (AMD EPYC)."]}